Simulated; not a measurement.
{"formula": "ZnPt3O6", "space_group": "Cmmm", "property": "point defect", "of": {"defect": "Zn vacancy"}, "method": {"name": "HSE06 supercell at one k-point, with the atoms held where r²SCAN left them after a search in PBEsol, and corrected for its size", "program": "VASP 6.6.1, with our DFT code for the band gap and the permittivities, and pydefect 0.10.1 for the correction", "known_error": "This sort of defect wasn't checked systematically, but donors' levels deeper than 0.1 eV were 0.3 eV from measured ones on average, and anion vacancies' 0.5 eV."}, "notes": ["Charges from +2 to −2 were calculated, in a supercell of 80 atoms whose images lie 9.5 Å apart. There, at one mean-value k-point, away from Γ, VASP relaxed 15 defect structures with PBEsol, and then, with r²SCAN, the best at each charge that the defect held. A relaxation stops, often at its first step in the second functional, once it is predicted to gain under 4 meV more in the first or 8 meV in the second, and that gain is counted. One that runs out of steps may have up to 50 meV left. The size correction (after Kumagai and Oba) uses a static permittivity of 13.4 to 19.5 by axis.", "This method can miss carriers that trap themselves on low-spin Co in its oxides, so it may miss one on Pt here, and a shallow level may in truth be deep.", "A shallow level's depth isn't the hybrid's own, since the model takes its mass and permittivity from the study in r²SCAN.", "The remaining notes are on the crystal's structure and ground state.", "The gap of an oxide of Zn, Cd, In or tetravalent Sn in r²SCAN is often half the real one."], "caution": "Some of these results are doubtful; see the notes after them.", "structure": {"cell": {"a": 7.112, "b": 9.937, "c": 3.173}, "sites": [["Zn", "2a", 0, 0, 0], ["Pt", "2b", 0.5, 0, 0], ["Pt", "4f", 0.25, 0.25, 0.5], ["O", "4j", 0, 0.1493, 0.5], ["O", "8p", 0.211, 0.3722, 0]], "relaxed_in": "r²SCAN", "starting_structure": "a calculated one from the Materials Project"}, "values": {"host_band_gap_eV": 1.23, "stable_charges": [0, -1, -2], "further_charges_may_be_stable": true, "transition_levels": [{"charges": "0/-1", "above_valence_band_eV": 0.05, "below_conduction_band_eV": 1.18, "kind": "shallow acceptor"}, {"charges": "-1/-2", "above_valence_band_eV": 0.19, "below_conduction_band_eV": 1.04, "kind": "shallow acceptor"}]}, "ground_state": {"method": "r²SCAN", "program": "our DFT code", "energy_above_hull_meV_per_atom": 0, "magnetic_order": "none"}, "notes_on_the_results": {"notes": ["VASP then ran HSE06 on two of the defect's structures and on the perfect cell, with the atoms held. Those are the states that were stable in r²SCAN or might become so, and the hybrid hasn't tested any other charge. The valence-band top is the perfect cell's highest level, moved by r²SCAN's step from its k-point to the true top, and the gap of 1.2 eV is HSE06's by our DFT code. These values leave out spin–orbit coupling, which narrows the ground state's gap by 0.07 eV.", "As the Fermi level rises through the gap, the defect's charge goes from 0 to −1, then −2. (0/−1) is shallow: no deeper state of its hole was found, and a hydrogen-like model with a calculated band mass of 0.8 free-electron masses binds it by roughly 0.046 eV. (−1/−2) is shallow: no deeper state of its hole was found, and a hydrogen-like model with a calculated band mass of 0.8 free-electron masses binds it by roughly 0.19 eV. No positive state was found to be stable in the gap.", "Counting from the valence-band top, the study from r²SCAN's energies, in the same gap, has (0/−1) shallow, about 0.046 eV from the valence-band top by a hydrogen-like model; (−1/−2) shallow, about 0.19 eV from the valence-band top by a hydrogen-like model.", "At a charge of −2, its 8 nearest O (at first 2.17 to 2.42 Å away) move about 0.05 Å outwards.", "In HSE06 some of the charge is in a band at a charge of −1, so that state is left out.", "These further numbers aren't settled. A state at a charge of −1 isn't counted, since some of the charge is in a band. If it is counted, then by HSE06's own states, at −1 and −2, (−1/−2) lies 0.20 eV inside the valence band. The energy of so spread a hole depends on the cell. At its one k-point, the perfect crystal's highest filled level lies 0.70 eV below the valence-band top, and the hole gains up to 0.15 eV by exchange with itself.", "The study in r²SCAN has these doubts, which the hybrid hasn't tested. Two or more of the vacancy's holes can bond the anions around it in many ways, and the search began from few of those. In our tests on cations' vacancies a wider one lowered some states by over 1 eV, and changed the stable charges of 25 of 38, mostly by adding a positive one low in the gap. So at the charges that hold that many holes the energy may be too high, and a stable charge or a level may be missing or wrong."]}, "run_times": {"this_property": ["Our DFT code, r²SCAN single point (10 atoms, 105 k-points): 8 s on 4 vCPUs (AMD EPYC).", "Our DFT code, HSE06 single point with band energies (10 atoms, 150 k-points, bands at 4 k-points): 80 s on 16 vCPUs (AMD EPYC).", "Our DFT code, r²SCAN single point with band energies (10 atoms, 150 k-points, bands at 4 k-points): 10 s on 4 vCPUs (AMD EPYC).", "Our DFT code, r²SCAN DFPT Γ-point phonons, permittivity and Born charges with their ground state (10 atoms, 336 k-points, 1,344-point k-mesh for the density and further k-points of its own for the field's response): 2.2 min on 16 vCPUs (AMD EPYC).", "pydefect, finite-size charge corrections, 19 runs: 2 to 4 s each on 4 vCPUs, summing to 44 s.", "Its runs, timed or not, include those on the perfect crystal, and the semilocal search for the defect's structures."]}}